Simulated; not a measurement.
{"step": "Ta(NH2)Br2* → TaBr2* + NH2*", "face": "ε-TaN(10-11)", "about": "Part of a network of reactions for the thermal atomic layer deposition of TaN on itself. The slab was cut from the crystal at rev-vdW-DF2's lattice (a = 5.210, c = 2.913 Å), and is 9.2 Å thick, with its lowest 58% of atoms held and N outermost. In rev-vdW-DF2 it had the lowest surface energy of 12 endings with the film's own formula, of 4 low-index faces that aren't polar, each in its smallest cell. In rev-vdW-DF2's tests of this slab with Cl, CO and an adatom, a finer k-mesh than the energies' moved an energy of adsorption by up to 0.02 eV (0.7%), a wider cell (where the site was the same) by 0.006 eV (0.3%), and more held layers by 0.03 eV (1.1%), where the percentages are of those energies' mean size. Vibrations are taken on a rigid slab, so by the reduced mass the stretch of a bond to one of its N, other than H's, can be a quarter or more too low. The film is taken to be this form of the crystal, though it may grow in another, or be amorphous.", "method": "Plane-wave PAW DFT in our DFT code. rev-vdW-DF2 made the structures and vibrations, from starts that learned potentials proposed, and r²SCAN+rVV10, optB88-vdW and RPBE are single points on those structures. optB88-vdW is close kin to rev-vdW-DF2, so their agreement shows little, and RPBE has no dispersion, so it binds large fragments too weakly. A star marks what is adsorbed. Each fragment is alone in its cell on a clean face, where a film that grows is crowded and rough. Energies are electronic, with no zero-point energy unless they say so. The slab is Ta48N48, with its lowest 56 atoms held, in a cell of 1.12 nm² by 25 Å, with a dipole correction. Its k-mesh is 2×2 shifted for structures and 3×3 shifted for energies, which are extrapolated from a Gaussian smearing of 0.2 eV. Each energy had a search for lower electronic states. rev-vdW-DF2's also tested for a magnet, and the other methods have spin only where it found one. Wavenumbers are with the slab held still, so by the reduced mass the stretch of a bond to one of its atoms is too low, by up to about half where that atom is much the lighter. Reactants and products are each at their lowest found, and apart, from runs that aren't among those timed here. Atoms count as bonded within 1.22 times the sum of their covalent radii plus 0.1 Å, and hollows of different stacking aren't told apart.", "search": "The learned potential PET-MAD began 18 scans and 40 guesses with the bonds half made, and refined the lowest, which it also tried at 24 other places. Another learned potential climbed from 32 copies of the lowest tops. DFT tried 2 of the lowest paths, and a lower one may exist. Moves between sites and conformers are taken to be faster than the step. One calculator jumped between all these structures, which is the likely cause of any warning on its trajectory's energy.", "known_errors": ["Against 15 barriers of small molecules on Ru, Rh, Ir and NiAl, derived from measurements (three are those of functionals that match molecular beams, one of them RPBE), the mean absolute error was 0.41 eV (46% of the mean size) in rev-vdW-DF2, 0.50 (55%) in r²SCAN+rVV10, 0.35 (39%) in optB88-vdW and 0.16 (18%) in RPBE. On average rev-vdW-DF2 put the 7 from the gas 0.56 eV (77%) too low, the 5 splittings on the surface 0.29 eV (31%) too low and the 3 recombinations 0.28 eV (22%) too high. In rev-vdW-DF2, 29 differences between them of over 0.2 eV (0.87 on average) were 58% off, and 86% had the right sign. So rev-vdW-DF2 missed our pass mark (0.2 eV and 25%, with differences under 50% off and 85% right in sign). RPBE met it. Trends between faces are barely tested. No measured case had a halogen, a precursor or a large ligand, or was on Mo or a silicide.", "In all 26 whole reactions that were checked against tabulated enthalpies (of metal halides, carbonyls and RuO₄), all four methods put the way from the gaseous precursor to the film too far uphill, by a mean 1.6 to 1.9 eV a molecule (47% to 57% of the mean size). Their spread doesn't show this error, and how it's shared among the steps is unknown.", "A random 162 steps were searched again on PET-MAD alone, about three times as hard and from another seed. In rev-vdW-DF2 its top was over 0.1 eV lower (about 14% of a typical barrier) in 24, and that much higher in 11. Only 10 of the lower ones were converged saddles that lead to the products, and those were at most 0.5 eV lower.", "As a test of the program alone, VASP made r²SCAN+rVV10 single points on the same structures for 1099 steps of smaller fragments without spin. Its barriers differed from our DFT code's by a mean 0.004 eV (0.6% of their mean size), and by at most 0.03."], "outcome": "The top is a saddle that was converged on DFT's forces, with a negative curvature along its mode. DFT relaxations from its two sides gave the structures before and after it. Those could stop at 0.05 eV/Å, so either may be a shelf and no true minimum.", "top_above_the_reactants_eV": {"rev-vdW-DF2": 0.74, "r²SCAN+rVV10": 0.83, "optB88-vdW": 0.76, "RPBE": 0.66, "range": "0.17 eV, 23% of their mean size (0.09 eV without RPBE)"}, "reaction_energy_eV": {"rev-vdW-DF2": -0.29, "r²SCAN+rVV10": -0.27, "optB88-vdW": -0.25, "RPBE": -0.35, "range": "0.10 eV, 34% of their mean size (0.04 eV without RPBE)", "signs": "agree"}, "rates": {"about": "By transition-state theory, at kT/h over the highest in free energy of the top and the two sides, with no tunnelling, diffusion or count of equivalent paths. Where two fragments meet, a constant is per site, and is to be multiplied by both coverages. The adsorbate's atoms vibrate harmonically on a rigid slab, with imaginary modes and those under 50 cm⁻¹ raised to that, which understates the entropy of what is loosely bound.", "°C": [200, 300, 400], "forward": {"rev-vdW-DF2_zero_point_change_to_the_top_eV": -0.04, "rev-vdW-DF2_prefactor_over_the_top_at_300_°C_per_s": "4.1e+12", "log10_rate_constant_per_s": {"rev-vdW-DF2": [5.2, 6.5, 7.4], "r²SCAN+rVV10": [4.2, 5.7, 6.7], "optB88-vdW": [4.9, 6.3, 7.2], "RPBE": [6.0, 7.2, 8.0], "range": [1.8, 1.5, 1.3], "range_without_RPBE": [1.0, 0.8, 0.7]}}, "backward": {"rev-vdW-DF2_zero_point_change_to_the_top_eV": -0.05, "rev-vdW-DF2_prefactor_over_the_top_at_300_°C_per_s": "7.9e+12", "log10_rate_constant_per_s": {"rev-vdW-DF2": [2.4, 4.3, 5.6], "r²SCAN+rVV10": [1.6, 3.6, 5.0], "optB88-vdW": [2.5, 4.4, 5.7], "RPBE": [2.6, 4.4, 5.7], "range": [1.0, 0.8, 0.7], "range_without_RPBE": [0.9, 0.8, 0.7]}}}, "in_rev-vdW-DF2": {"apart": {"Ta(NH2)Br2*": "Ta to 1 N and 3 Ta; Br to 1 Ta; N to 1 Ta", "TaBr2*": "Ta to 2 N and 4 Ta; Br to 1 Ta", "NH2*": "N to 2 Ta"}, "along_the_path": {"before": {"eV_against_the_top_on_the_structures_mesh": -0.45, "parting_Ta1–N4_Å": 2.48, "bonded": "Ta to 2 N and 4 Ta; Br to 1 Ta; N to 2 Ta"}, "top": {"eV_against_the_top_on_the_structures_mesh": 0.0, "parting_Ta1–N4_Å": 3.44, "bonded": "Ta to 2 N and 3 Ta; Br to 1 Ta; N to 1 Ta"}, "after": {"eV_against_the_top_on_the_structures_mesh": -1.01, "parting_Ta1–N4_Å": 4.08, "bonded": "Ta to 2 N and 4 Ta; Br to 1 Ta; N to 2 Ta"}}, "at_the_top": {"bonds_to_the_slab_Å": {"Ta1–N(s)": [1.94, 2.11], "Ta1–Ta(s)": [2.92, 2.93, 2.98], "Br2–Ta(s)": [2.64], "N4–Ta(s)": [2.03]}, "own_bonds_Å": {"Ta1–Br2": 2.61, "Ta1–Br3": 2.52, "N4–H5": 1.03, "N4–H6": 1.02}, "bader_charge_e": -0.12, "bader_charges_e": {"Ta1": 1.51, "Br2": -0.55, "Br3": -0.58, "N4": -1.25, "H5": 0.38, "H6": 0.36}, "work_function_eV": {"clean": 4.28, "with_it": 4.75}, "d_band_centre_of_the_bonded_atoms_when_clean_eV": 0.9, "largest_move_of_a_slab_atom_Å": 0.2, "wavenumbers_cm-1": "131i 25 36 58 93 127 141 157 159 205 231 437 526 560 640 1483 3337 3417", "structure_Å": "Ta1 0.00 0.00 1.08; Br2 2.37 0.27 2.16; Br3 -0.98 -0.09 3.40; N4 -2.84 1.93 1.18; H5 -2.20 2.12 1.96; H6 -3.40 1.11 1.45; Ta(s) -1.67 0.46 -1.26; Ta(s) 0.32 -2.18 -0.84; N(s) 0.40 1.04 -0.71; Ta(s) 2.52 0.39 -0.47; N(s) -1.29 -1.13 0.18; Ta(s) -2.93 3.12 -0.46"}}, "run_times": ["a search for a fragment's poses with the learned potential PET-MAD (102 atoms): 582 s on 16 vCPUs (Intel Xeon).", "a search for a step's saddles with the learned potential PET-MAD (102 atoms): 1,670 s on 16 vCPUs (Intel Xeon).", "rev-vdW-DF2 search for a saddle and its ends in our DFT code, with the learned potential PET-MAD choosing the steps, 3 runs (102 atoms): 364 to 999 s each on 16 vCPUs (AMD EPYC).", "rev-vdW-DF2 relaxation of a slab in our DFT code (96 atoms): 72 s on 16 vCPUs (AMD EPYC).", "rev-vdW-DF2 single point on a slab in our DFT code, with a search for lower electronic states, 3 runs (96 to 102 atoms): 51 to 1,987 s each on 16 vCPUs (Intel Xeon).", "r²SCAN+rVV10 single point on a slab in our DFT code, with a search for lower electronic states, 2 runs (96 to 102 atoms): 514 to 611 s each on 16 vCPUs (Intel Xeon).", "optB88-vdW single point on a slab in our DFT code, with a search for lower electronic states, 2 runs (96 to 102 atoms): 78 to 89 s each on 16 vCPUs (AMD EPYC).", "RPBE single point on a slab in our DFT code, with a search for lower electronic states, 2 runs (96 to 102 atoms): 113 to 153 s each on 16 vCPUs (AMD EPYC, Intel Xeon).", "searches for saddles and their ends with a learned potential, and not DFT (102 atoms): 11 s on one shared H100.", "rev-vdW-DF2 force constants of an adsorbate by finite differences in our DFT code (102 atoms): 2,854 s on 16 vCPUs (Intel Xeon)."]}